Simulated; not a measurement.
{"formula": "CsLiTiS3", "space_group": "Cmcm", "property": "relaxed structure and formation energy", "method": {"name": "r²SCAN", "program": "dft", "known_error": "On compounds other than oxides and halides in our tests, it missed measured formation enthalpies by 0.06 eV per atom and volumes by 1.6% on average. Its competing phases and elements may have used any of our builds. Put on one zero, their energies agreed within 0.13 meV per atom in nine of ten, but about one magnetic run in fifty ended in another state."}, "notes": ["A learned potential took the relaxation's first steps, and DFT finished it. No distortion of lower symmetry was looked for, except any that an order of spins or orbitals brings, so the crystal may be unstable against one.", "The hull is built from a list of measured and predicted phases of these elements, in the same method. Most of those were relaxed by a learned potential and then loosely by DFT, which in a few left the potential's cell as it was.", "In our tests the cohesive energies of 22 transition metals missed by 0.4 eV per atom on average, and a compound carries its elements' errors in proportion.", "A label such as S1 counts that element's sites, in the structure's order.", "Our list of phases has no other structure of this formula, so none was compared.", "The gap in r²SCAN is typically 20 to 30% too narrow, by our tests."], "structure": {"cell": {"a": 6.943, "b": 12.391, "c": 6.725}, "sites": [["Cs", "4c", 0, 0.2374, 0.25], ["Li", "4c", 0, 0.9315, 0.25], ["Ti", "4c", 0, 0.5537, 0.25], ["S", "4c", 0, 0.73, 0.25], ["S", "8e", 0.2666, 0, 0]], "relaxed_in": "r²SCAN", "before_relaxation": {"source": "a calculated one, made by putting other elements into a structure from the Materials Project or the Crystallography Open Database and relaxing it with the learned potential PET-OMat", "space_group": "Cmcm", "cell": {"a": 6.948, "b": 12.552, "c": 6.742}, "sites": [["Cs", "4c", 0, 0.2388, 0.25], ["Li", "4c", 0, 0.931, 0.25], ["Ti", "4c", 0, 0.5541, 0.25], ["S", "4c", 0, 0.7296, 0.25], ["S", "8e", 0.2666, 0, 0]]}}, "values": {"formation_energy_eV_per_atom": -1.582, "energy_above_hull_meV_per_atom": 17, "cohesive_energy_eV_per_atom": 4.22, "band_gap_eV": 1.39, "gap_is_direct": false, "least_direct_gap_eV": 1.46, "density_g_per_cm3": 3.26, "volume_Å3_per_atom": 24.1, "magnetic_order": "none", "dimensions_of_bonding": 3, "is_polar": false, "nearest_neighbours_Å": {"Ti–S": 2.18, "Li–S": 2.5, "Cs–S": 3.39}, "neighbours": {"Cs": "12 S at 3.39 to 4.01 Å, 3 Li (1 at 3.79 and 2 at 3.96 Å) and 1 Ti at 3.92 Å [distorted CsS₁₂ cuboctahedron]", "Li": "5 S (1 at 2.50 and 4 at 2.64 Å) [LiS₅ square pyramid]", "Ti": "5 S (1 at 2.18 and 4 at 2.43 Å) [TiS₅ square pyramid]", "S1": "1 Ti at 2.18 Å, 1 Li at 2.50 Å and 4 Cs (2 at 3.39 and 2 at 3.47 Å)", "S2": "2 Ti at 2.43 Å, 2 Li at 2.64 Å and 4 Cs (2 at 3.86 and 2 at 4.01 Å)"}, "shortest_distances_of_other_pairs_Å": {"Ti–Ti": 3.62, "Li–Li": 3.77, "Li–Ti": 3.79}, "lowest_mixture_of_other_formulas": [{"formula": "Cs2Li2TiS4", "space_group": "P4_2/mcm", "share_of_atoms": 0.596, "formation_energy_eV_per_atom": -1.62, "structure_is_by_analogy": true}, {"formula": "CsTi3S6", "space_group": "P-31m", "share_of_atoms": 0.256, "formation_energy_eV_per_atom": -1.639, "structure_is_from": "our own calculations"}, {"formula": "Li2TiS3", "space_group": "C2/m", "share_of_atoms": 0.103, "formation_energy_eV_per_atom": -1.552, "structure_is_from": "Alexandria"}, {"formula": "Cs4Ti3S14", "space_group": "C2/c", "share_of_atoms": 0.045, "formation_energy_eV_per_atom": -1.199, "structure_is_from": "the Materials Project"}], "energy_above_that_mixture_meV_per_atom": 17}, "notes_on_the_results": {"notes": ["Through its 5 S, Li shares edges with 2 Li and 2 Ti, and corners with 5 Ti. Through its 5 S, Ti shares edges with 2 Li and 2 Ti, and corners with 5 Li. That count leaves out Cs.", "The formation energy is relative to bcc Cs, bcc Li, ω-Ti (lower in r²SCAN than its usual form) and orthorhombic S₈.", "No moments survive from a start with parallel spins.", "The band gap is indirect, from the zone-boundary point k = (0, 1, 0) to Γ. The least direct gap lies at the zone-boundary point k = (0, 1, 0). Here k is in the reciprocal axes of the conventional cell."]}, "run_times": {"relaxation_and_ground_state": ["r²SCAN single point, 2 runs (12 atoms): 11 s (36 k-points, spin-polarised) and 18 s (128 k-points) on 4 vCPUs (Intel Xeon).", "r²SCAN relaxation (12 atoms, 36 k-points, 5 steps): 32 s on 4 vCPUs (Intel Xeon).", "r²SCAN single point with band energies, 2 runs (12 atoms, 36 k-points): 12 s (bands at 17 k-points) and 22 s (bands at 57 k-points) on 4 vCPUs (Intel Xeon).", "Together these used 6.3 vCPU-minutes."]}}